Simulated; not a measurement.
{"film": "Ni2Al3", "face": "Ni₂Al₃(10-11)", "precursor": "Ni(tmeda)Cl2", "co_reactants": ["Al(CH3)2Cl", "H2"], "abbreviations": {"tmeda": "tetramethylethylenediamine, C6H16N2"}, "about": "A calculated cycle of thermal atomic layer deposition (ALD), in growth on one face of the film itself, so it says nothing of nucleation on another material. Its values are calculated, and use a measurement only where they say so. The precursor and the process may never have been tried, and volatility wasn't calculated. * marks an adsorbed species, (g) a gas and (s) a solid. Formulas show which atoms are joined, and no multiple bonds.", "caveat": "In rev-vdW-DF2's tests of this slab with Cl, CO and an adatom, a finer k-mesh than the energies' moved an energy of adsorption by up to 0.01 eV (0.9%), a wider cell (where the site was the same) by 0.01 eV (0.9%), and more held layers by 0.04 eV (2.9%), where the percentages are of those energies' mean size.", "series": ["Thermal ALD on Ni₂Al₃(10-11) with Al(CH3)2Cl and then H2, in which the metal's precursor changes", "Thermal ALD on Ni₂Al₃(10-11) from Ni(tmeda)Cl2, in which the co-reactant changes", "Thermal ALD from Ni(tmeda)Cl2 and Al(CH3)2Cl and then H2, in which the film or its face changes"], "conditions": "Ni(tmeda)Cl2 at 10 Pa for 2 s, then Al(CH3)2Cl at 100 Pa for 10 s, then H2 at 100 Pa for 10 s, each followed by 5 s in vacuum. Single Al(CH3)2Cl units are in equilibrium with larger molecules, which are taken to land as such units with no barrier.", "method": {"slab": "The slab was cut from the crystal at rev-vdW-DF2's lattice (a = 4.023, c = 4.895 Å), and is 8.5 Å thick, with its lowest 56% of atoms held and Al outermost. In rev-vdW-DF2 it had the lowest surface energy of 27 endings of 9 low-index faces that aren't polar, each in its smallest cell, at chemical potentials midway between those of the film's equilibria with its two neighbouring solids.", "dft": "Plane-wave PAW DFT in our DFT code. Each adsorbed fragment and each step was calculated alone on a slab about 11 to 14 Å wide. Learned potentials proposed poses and paths, and rev-vdW-DF2 gave the structures and the adsorbates' harmonic vibrations. r²SCAN+rVV10, optB88-vdW and RPBE are single points on those. optB88-vdW is close kin to rev-vdW-DF2, so their agreement shows little. RPBE has no dispersion, and can leave a molecule unbound on those structures, which acts as a false barrier to its landing, so its kinetics means little for bulky precursors.", "network": "The steps were listed by rule: the loss of each ligand, the scissions of small fragments, chosen transfers of H and of ligands, and the ways to volatile products. A step outside that list may be faster. A metal complex or silane that any of our cycles doses is taken only in the pose in which it lands, even where a step makes it on the face. Some have a form that is lower by 0.2 to about 2 eV, so such a step can be far too slow. A larger ligand breaks down only by the one or two routes that a rough search with the learned potential PET-MAD found easiest, and takes H in one order. That choice matters: for one Ru precursor, adding other cycles' carbon fragments cut the growth 7 to 600 times, and the precursor's own deposition thousands of times. The co-reactant by itself runs on all this cycle's steps, which depend on the precursor's ligands, so its own deposit, and whether growth counts as self-limited, can differ greatly between cycles on one face.", "rates": "Harmonic transition-state theory, on the adsorbates' own modes less a saddle's lowest, with those under 50 cm⁻¹ raised to that, and ideal gases with their full entropy. There's no tunnelling, and equivalent paths count once. Diffusion and a molecule's landing in its adsorbed state are assumed to have no barrier. An atom joins or leaves a solid, with no barrier, as a bare adatom. On a flat face a lone one usually lies well above the solid, so the last ligand may leave more easily at a real step or island. A metal atom can also do so with one of the face's O, as at a kink, and in a further run with one halogen. Either can give etching, which may or may not be real. Where DFT's layers of a compound film's own elements, or of Al or Zn, gather into islands, atoms also pass straight between those and the solids, which can speed etching as well as growth, though a step's values are a lone adatom's. Other atoms first have to leave theirs.", "simulation": "Our own mean-field rate equations, with 15 sites a nm² and nothing fitted to measurements, ran from the clean face for up to 100 cycles. Residues can go on building up for thousands, so even a growth that isn't marked as still changing may later fall, or stop. By-products never return, one with a metal, Si or B but no C or H leaves no faster than its vapour pressure in that functional allows (where it isn't also a reactant, and the calculated solids and 100 Pa of O2 can make it up; RPBE's is often many powers of ten above the others', and can give false etching), and the face keeps its structure. In a cycle, residues stay on top and block the face, and a solid that their chemical potentials favour is only noted. The precursor was also run by itself, on the steps that all its cycles on this face share, and once more with its metal's carbides, nitrides, oxides and phosphides free to grow and one atomic layer of the film within reach. Any carbon of its own can also become graphite, with no barrier, in a third such run, and in no other. In those three its own O, and its N except on a nitride, are crowded as its other fragments are. No other solid has a surface of its own, so the model can miss the growth of an oxide that ends a real window. The cycles ended sooner only where they repeated exactly, or were very slow to integrate. Any others are marked as still changing if their deposit varied by over 5% plus 0.005 atoms a nm² in the last 30, unless they swing. A swing's mean can depend on the time steps. The metal and each calculated compound of the film's two elements can grow, with no barrier to nucleation or to mixing, though a bare metal atom reaches a compound only through its pure solid, and one atomic layer of the earlier film can react in each cycle, or in the whole of a reactant's run by itself. Many windows rest on that depth. Bare foreign adatoms that are under 1e-20 a site name no solid, unless the face also holds islands of them, or bare carbon chains.", "crowding": "A fragment's binding weakens as in DFT's layers of it, or of one with the same two or more atoms other than H, and steeply beyond the densest, which a small cell can make too sharp for a large ligand. Any other, and NH3, is raised by the layer's spreading pressure times its van der Waals footprint, and if it's volatile by at most its binding. Any attraction in DFT's layers is left out, unless single atoms gather into islands. A gas with a calculated vapour pressure counts as volatile above 1e-4 Pa, a sharp switch that can itself start or stop the growth. Only this cycle's own layers lend their curves, so another cycle on this face may crowd the same fragment differently. A molecule that may lie on top of the layer takes almost no room, so one that evaporates slowly can pile up past a layer. A metal complex's saddle is raised as its reactants are, and any other by the mean of its two sides. There are no hydrogen bonds between unlike species, so NH3 and H2O are hindered too much. In 5678 of our rev-vdW-DF2 calculations of a fragment or a saddle in a layer of another, made after this rule was chosen, the mean rise was 0.52 eV, and 0.80 eV by this rule, whose mean error was 0.50 eV (77% of the rises' mean size). 40% of those layers were of O, CO, Cl or F, and 75% on pure metals. A full layer can jam, since a step's products need their whole size in it, which can give a false lack of growth. Growth can be very sensitive to those sizes: making one residue 7% smaller cut one cycle's a hundredfold, and giving fragments that differ only in H their own sizes, in place of one, moved some onsets by over 200 K, in several functionals alike. The model also assumes that H crowds only H, that bare metal atoms crowd only each other, that a co-reactant's own O, N, halogen, Si, B, Al or Zn species crowd only each other (but for O beside a halide or oxide precursor), and that all the rest crowd each other. In DFT's layers those groups do crowd each other. The assumption stands in for a real layer's defects and for reactions on top of it, so the groups' amounts can add up to more than a real face holds. One further run has a single group. Where a layer was calculated in two cells, and its lone fragment binds more strongly in the wider one than in the narrower, that gain is left out, as is any smaller repulsion."}, "checks_against_measurements": ["This model missed our pass mark against published processes (70% of each outcome right, and temperatures within 50 K, better than guessing their median and 75% in order). So did an earlier version, whose cases guided its changes. It ran at its own doses, on flat faces, and is fitted to no case, but wasn't built blind to any. Growth counted, self-limited or not, at any temperature that the paper tried, unless one foreign solid stayed favoured. The figures are rev-vdW-DF2's. Its new cases are too few for a pass. Of 6 processes that grew the metal, it grew it in 3, but all of those are just old cases with one more dose. In 6 that grew an oxide or a nitride, it grew no metal, but nothing else either. For 7 precursors, its temperatures of decomposition were a mean 219 K from the published ones (42% of the absolute temperature; +162 K with its sign), or 120 K (23%; +40 K) if their carbon can become graphite, against 85 K for guessing their median. Many of the published ones are only upper bounds, and one is disputed. On the old cases, which are no test of the changes, it grew the metal in 19 of the 24 that did (RPBE in 4, and rev-vdW-DF2 in 2 if every adsorbate crowds every other), and wrongly in 3 of the 11 that didn't. It was off by 78 K (16%; +58 K) in 18 lowest reported temperatures of growth, against 47 K for guessing, and by 267 K (50%; +255 K) in 8 of decomposition, or 126 K (24%; +37 K) with graphite, against 86 K. Temperatures outside 50 to 650 °C count as those ends, and without graphite 9 of the 15 precursors didn't decompose below 650 °C. Most of the processes that grew the metal burn the ligands of Ru, Rh or Ir, and none confirms the model's growth from a chloride, or of a silicide or an aluminide.", "The model also missed our pass mark on published processes for Co, Cu, Ni, Pt, W and four nitrides, with no silicide or aluminide among them. They were listed beforehand, but the model was then changed after runs on closely related cycles, and a few weren't calculated. In rev-vdW-DF2 it grew the metal in 13 of 15 that did (7 if every adsorbate crowds every other, and 4 in RPBE), though two of those were only a Cu precursor's own decomposition. The count stayed at 13 until more of nitrogen's steps were added, which made it 14, but that came after these results had been seen, so the gain is no test. It grew the metal in just 2 of 12 more that had been set aside as poorer tests. It grew a conducting nitride in 2 of 10 that did, and only from 450 °C. Of 28 that gave an oxide, another nitride or nothing, it wrongly grew the conductor in 11 (4 with that crowding), and nothing in 14. With O₂ or O₃ as the only co-reactant, all 12 processes of Co, Cu, Ni and W really gave oxides, but it gave the metal in 7. It was off by a mean 122 K (23% of the absolute temperature; +89 K with its sign) in 11 lowest reported temperatures of growth, most of all on the nitrides, against 79 K for guessing their median. In 11 temperatures of decomposition, many only bounds and none on Cu or Ni, it was off by 264 K (51%; +264 K), or 135 K (26%; +84 K) with graphite, against 66 K. Those figures count as 650 °C the 2 that didn't grow below that, and the 7 that didn't decompose (1 with graphite).", "Against the tabulated enthalpies of 26 whole reactions of 12 precursors (halides, carbonyls and RuO₄), for each molecule of precursor, the mean absolute error was 1.57 eV (47% of the mean size) in rev-vdW-DF2, 1.59 (47%) in r²SCAN+rVV10, 1.94 (57%) in optB88-vdW and 1.76 (52%) in RPBE. Every one was too far uphill in every method, so the methods' spread doesn't show this error. VASP repeated three of them in all but RPBE, and was a further 0.05 to 0.36 eV uphill (2% to 13% of the error). In rev-vdW-DF2, 93 differences between them of over 0.3 eV (5.1 on average) were 15% off, and 95% had the right sign. So rev-vdW-DF2 missed our pass mark (0.5 eV and 15%). For 3 that burn two precursors' ligands, the mean absolute error was 5.53 eV (8.9% of the mean size) in rev-vdW-DF2, 4.46 (7.1%) in r²SCAN+rVV10, 5.67 (9.1%) in optB88-vdW and 4.88 (7.8%) in RPBE. So rev-vdW-DF2 missed our pass mark (the same).", "Against 15 barriers of small molecules on Ru, Rh, Ir and NiAl, derived from measurements (three are those of functionals that match molecular beams, one of them RPBE), the mean absolute error was 0.41 eV (46% of the mean size) in rev-vdW-DF2, 0.50 (55%) in r²SCAN+rVV10, 0.35 (39%) in optB88-vdW and 0.16 (18%) in RPBE. On average rev-vdW-DF2 put the 7 from the gas 0.56 eV (77%) too low, the 5 splittings on the surface 0.29 eV (31%) too low and the 3 recombinations 0.28 eV (22%) too high. In rev-vdW-DF2, 29 differences between them of over 0.2 eV (0.87 on average) were 58% off, and 86% had the right sign. So rev-vdW-DF2 missed our pass mark (0.2 eV and 25%, with differences under 50% off and 85% right in sign). RPBE met it. Trends between faces are barely tested. No measured case had a halogen, a precursor or a large ligand, or was on Mo or a silicide.", "Against 9 binding energies of H, O and small molecules on Ru, Rh and Ir, derived from measurements, the mean absolute error was 0.33 eV (29% of the mean size) in rev-vdW-DF2, 0.49 (43%) in r²SCAN+rVV10, 0.33 (29%) in optB88-vdW and 0.29 (25%) in RPBE. In rev-vdW-DF2, all of them were too strong. RPBE's error is mostly that of NH₃ and two alkanes, which it binds too weakly or not at all. In rev-vdW-DF2, 7 differences between them of over 0.2 eV (0.61 on average) were 25% off, and 100% had the right sign. So rev-vdW-DF2 missed our pass mark (0.2 eV and 25%, with differences under 50% off and 85% right in sign). Trends between faces are barely tested. No measured case had a halogen, a precursor or a large ligand, or was on Mo or a compound."], "this_network": {"fragments": 95, "steps": {"with a saddle": 140, "with no saddle on their lowest proposed path": 1, "with an estimated top": 5, "dropped, since a fragment of theirs falls apart by itself": 1}, "layers": 17}, "how_steps_are_given": "Each functional's list is the reaction energy and the barrier (electronic, in eV), and log10 of the rate constant per second at 200, 300 and 400 °C. All are for the bare face, and count from reactants that lie apart, so crowding changes them. A rate is the constant times each reactant's coverage, and a landing's is for one site at its dose's pressure. The bonds and the prefactor are rev-vdW-DF2's, and the prefactor goes with the electronic barrier at 300 °C. The lists of fastest steps rank only scissions, chosen transfers and desorption, and not additions or most other reverse steps, which may be faster.", "cycle": {"simulation": "rev-vdW-DF2's at 325 °C", "outcome": "self-limited growth, with solid C favoured; a dose converts or removes nearly all of the main solid within reach, so the amounts may depend on that assumed depth", "its last cycle's balance for each Ni atom, to two figures, without traces but with side reactions, which an endless supply of gas can make huge": "Ni(tmeda)Cl2(g) + 65 [Al(CH3)2Cl]2(g) + 18000 Al(CH3)2Cl(g) → 0.16 Ni2Al3(s) + 0.098 Ni3Al4(s) + 0.38 NiAl(s) + 8800 Al(CH3)3(g) + 0.34 AlH(CH3)2(g) + 8800 Al(CH3)Cl2(g) + 0.15 AlCl3(g) + 0.29 tmeda(g) + 0.66 CH3N(CH3)CH2CH2NCH2(g) + 0.051 CH3N(CH3)CH2CHNCH3(g) + 0.27 H2(g) + 6.8 CH3(g)", "route": "One closed route along that cycle's net flows, for one unit of NiAl. Others run beside it, so its net reaction needn't be the balance. On balance this route takes up no H2.", "net": {"reaction": "Ni(tmeda)Cl2(g) + 2 [Al(CH3)2Cl]2(g) → NiAl(s) + 3 Al(CH3)Cl2(g) + tmeda(g) + 5 CH3(g)", "electronic energy, and free energy at 200, 300 and 400 °C with each gas at 1 bar, in eV": {"rev-vdW-DF2": [9.02, 3.81, 2.87, 1.94], "r²SCAN+rVV10": [9.14, 3.93, 2.99, 2.06], "optB88-vdW": [9.18, 3.98, 3.04, 2.11], "RPBE": [7.51, 2.3, 1.36, 0.43]}, "agreement": "The functionals agree on the sign at 300 °C, where they differ by up to 1.68 eV, or 65% of its mean size.", "by_other_methods": {"about": "Enthalpy at 298 K, partly from measurement. The gases and the solid's free atoms are in each method, in Gaussians, with rev-vdW-DF2's vibrations. The atoms condense by their elements' measured enthalpies of sublimation (CRC Handbook, 2000), and a compound forms from its elements in rev-vdW-DF2. It has no spin–orbit coupling, whose lowering of a heavy atom would put deposition further downhill. No rate or simulation uses it. Against the tabulated enthalpies of 12 reductions of gaseous halides and oxides by H₂, the mean absolute error was 0.46 eV (20% of the mean size) in ωB97M-V, 0.55 (23%) in ωB97M(2) and 0.35 (15%) in CCSD(T). So ωB97M-V missed our pass mark (0.5 eV and 15%). On the 26 reactions by which the slabs' methods were checked, the mean absolute error was 0.72 eV (21% of the mean size) in ωB97M-V, 0.85 (25%) in ωB97M(2) and 0.32 (9.4%) in CCSD(T). On the 3 that burn ligands, the mean absolute error was 1.68 eV (2.7% of the mean size) in ωB97M-V, 1.68 (2.7%) in ωB97M(2) and 0.32 (2.1%) in CCSD(T) (on the 1 that gave a value). No scored case had Rh or Ir. The double hybrid ωB97M(2) can break down on Ni and Co complexes: it gives 4.0 eV for Ni(CO)4 → Ni + 4 CO, over twice CCSD(T)'s 1.9. No scored case had Co.", "enthalpy_at_25_°C_eV": {"CCSD(T)": 9.34, "ωB97M-V": 9.44, "ωB97M(2)": 9.67}}}, "doses": [{"dose": "Ni(tmeda)Cl2", "sum": "2/3 Ni2Al3(s) + Ni(tmeda)Cl2(g) → 4/3 NiAl(s) + 2/3 AlCl3* + Ni* + tmeda(g)", "steps": [{"step": "Ni(tmeda)Cl2(g) → Ni(tmeda)Cl2*", "rev-vdW-DF2": [-4.91, 0.0, 3.7, 3.7, 3.6], "r²SCAN+rVV10": [-4.47, 0.0, 3.7, 3.7, 3.6], "optB88-vdW": [-5.03, 0.0, 3.7, 3.7, 3.6], "RPBE": [-3.09, 0.0, 3.7, 3.7, 3.6]}, {"step": "Ni(tmeda)Cl2* → Ni(tmeda)Cl* + Cl*, with no saddle by assumption", "note": "Many starts of Ni(tmeda)Cl2* fell apart as they relaxed on the learned potential PET-MAD, so the simulation lets it split and rejoin with no saddle, beside any path that has one. DFT didn't test that.", "reaction_energy_eV": {"rev-vdW-DF2": -0.62, "r²SCAN+rVV10": -0.63, "optB88-vdW": -0.6, "RPBE": -0.83}}, {"step": "Ni(tmeda)Cl* → Ni(tmeda)* + Cl*", "rev-vdW-DF2": [0.13, 0.21, 10.5, 10.9, 11.1], "r²SCAN+rVV10": [0.2, 0.3, 9.5, 10.1, 10.5], "optB88-vdW": [0.13, 0.21, 10.6, 10.9, 11.2], "RPBE": [-0.02, 0.16, 11.0, 11.3, 11.5], "bonds_at_the_saddle": "Ni–Cl 3.13 Å", "log10_prefactor": 12.7}, {"step": "Ni(tmeda)* → Ni* + tmeda*", "rev-vdW-DF2": [0.19, 1.31, -1.3, 1.1, 2.8], "r²SCAN+rVV10": [0.38, 1.5, -3.3, -0.6, 1.4], "optB88-vdW": [0.19, 1.35, -1.8, 0.7, 2.5], "RPBE": [0.31, 1.44, -2.7, -0.1, 1.8], "bonds_at_the_saddle": "Ni–N 2.75 Å", "log10_prefactor": 12.6}, {"step": "tmeda* → tmeda(g)", "rev-vdW-DF2": [1.65, 1.65, 2.7, 5.6, 7.5], "r²SCAN+rVV10": [1.76, 1.76, 1.6, 4.6, 6.7], "optB88-vdW": [1.72, 1.72, 2.0, 5.0, 7.1], "RPBE": [0.18, 0.18, 13.0, 13.1, 13.1], "log10_prefactor": 20.1}, {"step": "Ni2Al3(s) → 2 NiAl(s) + Al*", "times": "2/3", "reaction_energy_eV": {"rev-vdW-DF2": 0.41, "r²SCAN+rVV10": 0.47, "optB88-vdW": 0.44, "RPBE": 0.33}}, {"step": "Al* + Cl* → AlCl*", "times": "2/3", "rev-vdW-DF2": [0.33, 0.74, 5.0, 6.4, 7.4], "r²SCAN+rVV10": [0.34, 0.87, 3.7, 5.3, 6.4], "optB88-vdW": [0.32, 0.72, 5.3, 6.6, 7.5], "RPBE": [0.12, 0.81, 4.3, 5.8, 6.8], "bonds_at_the_saddle": "Al–Cl 3.09 Å", "log10_prefactor": 12.9}, {"step": "AlCl* + Cl* → AlCl2*", "times": "2/3", "rev-vdW-DF2": [0.5, 0.68, 5.2, 6.4, 7.3], "r²SCAN+rVV10": [0.6, 0.69, 5.0, 6.3, 7.2], "optB88-vdW": [0.46, 0.66, 5.3, 6.6, 7.4], "RPBE": [0.63, 0.83, 3.5, 5.1, 6.2], "bonds_at_the_saddle": "Al–Cl 2.92 Å", "log10_prefactor": 12.4}, {"step": "AlCl2* + Cl* → AlCl3*", "times": "2/3", "rev-vdW-DF2": [-0.09, 0.39, 8.5, 9.3, 9.8], "r²SCAN+rVV10": [-0.19, 0.34, 9.1, 9.7, 10.1], "optB88-vdW": [-0.11, 0.39, 8.5, 9.2, 9.7], "RPBE": [0.02, 0.47, 7.6, 8.5, 9.1], "bonds_at_the_saddle": "Al–Cl 3.31 Å", "log10_prefactor": 12.6}]}, {"dose": "Al(CH3)2Cl", "sum": "1/3 NiAl(s) + 2 [Al(CH3)2Cl]2(g) + 2/3 AlCl3* + Ni* → 2/3 Ni2Al3(s) + 3 Al(CH3)Cl2(g) + 5 CH3(g)", "steps": [{"step": "[Al(CH3)2Cl]2(g) → 2 Al(CH3)2Cl*", "times": "2", "rev-vdW-DF2": [-2.13, 0.0, 4.4, 2.6, 1.0], "r²SCAN+rVV10": [-2.23, 0.0, 4.7, 3.8, 2.2], "optB88-vdW": [-2.18, 0.0, 4.5, 3.0, 1.4], "RPBE": [-0.93, 0.0, 1.1, -0.5, -1.6]}, {"step": "Al(CH3)2Cl* → Al(CH3)Cl* + CH3*", "times": "4", "rev-vdW-DF2": [-0.25, 10.4, 10.8, 11.1], "r²SCAN+rVV10": [-0.2, 0.25, 10.3, 10.7, 11.0], "optB88-vdW": [-0.27, 10.5, 10.9, 11.2], "RPBE": [-0.36, 0.26, 10.1, 10.6, 10.9], "bonds_at_the_saddle": "Al–C 2.73 Å", "log10_prefactor": 12.9}, {"step": "AlCl3* → AlCl2* + Cl*", "times": "2/3", "rev-vdW-DF2": [0.09, 0.48, 8.0, 8.9, 9.5], "r²SCAN+rVV10": [0.19, 0.53, 7.4, 8.4, 9.1], "optB88-vdW": [0.11, 0.49, 7.8, 8.7, 9.4], "RPBE": [-0.02, 0.45, 8.2, 9.1, 9.7], "bonds_at_the_saddle": "Al–Cl 3.31 Å", "log10_prefactor": 13.1}, {"step": "Al(CH3)Cl* → Al(CH3)* + Cl*", "times": "5/3", "rev-vdW-DF2": [-0.47, 0.03, 12.2, 12.3, 12.3], "r²SCAN+rVV10": [-0.56, 0.0, 12.6, 12.6, 12.6], "optB88-vdW": [-0.46, 0.04, 12.1, 12.1, 12.2], "RPBE": [-0.53, 0.02, 12.2, 12.3, 12.3], "bonds_at_the_saddle": "Al–Cl 2.71 Å", "log10_prefactor": 12.5}, {"step": "Al(CH3)Cl* + Cl* → Al(CH3)Cl2*", "times": "7/3", "rev-vdW-DF2": [-0.18, 0.2, 10.6, 11.0, 11.2], "r²SCAN+rVV10": [-0.21, 0.24, 10.2, 10.6, 10.9], "optB88-vdW": [-0.22, 0.16, 10.9, 11.3, 11.5], "RPBE": [-0.1, 0.25, 10.1, 10.5, 10.9], "bonds_at_the_saddle": "Al–Cl 3.44 Å", "log10_prefactor": 12.7}, {"step": "Al(CH3)* → Al* + CH3*", "times": "5/3", "rev-vdW-DF2": [-0.22, 0.72, 4.6, 5.9, 6.8], "r²SCAN+rVV10": [-0.18, 0.81, 3.6, 5.1, 6.1], "optB88-vdW": [-0.22, 0.76, 4.2, 5.5, 6.5], "RPBE": [-0.11, 0.93, 2.4, 4.0, 5.2], "bonds_at_the_saddle": "Al–C 2.46 Å", "log10_prefactor": 12.2}, {"step": "AlCl2* + CH3* → Al(CH3)Cl2*", "times": "2/3", "rev-vdW-DF2": [-0.33, 0.32, 8.5, 9.0, 9.5], "r²SCAN+rVV10": [-0.42, 0.27, 9.1, 9.5, 9.9], "optB88-vdW": [-0.32, 0.34, 8.3, 8.9, 9.3], "RPBE": [-0.21, 0.45, 7.1, 7.9, 8.5], "bonds_at_the_saddle": "Al–C 2.63 Å", "log10_prefactor": 11.9}, {"step": "Al(CH3)Cl2* → Al(CH3)Cl2(g)", "times": "3", "rev-vdW-DF2": [2.36, 2.36, -7.4, -3.2, -0.2], "r²SCAN+rVV10": [2.47, 2.47, -8.5, -4.1, -1.0], "optB88-vdW": [2.45, 2.45, -8.3, -3.9, -0.9], "RPBE": [1.61, 1.61, 0.7, 3.5, 5.4], "log10_prefactor": 17.6}, {"step": "CH3* → CH3(g)", "times": "5", "rev-vdW-DF2": [2.63, 2.63, -11.2, -6.5, -3.3], "r²SCAN+rVV10": [2.53, 2.53, -10.2, -5.7, -2.6], "optB88-vdW": [2.64, 2.64, -11.3, -6.7, -3.4], "RPBE": [2.27, 2.27, -7.3, -3.3, -0.6], "log10_prefactor": 16.6}, {"step": "Ni* → Ni(s)", "reaction_energy_eV": {"rev-vdW-DF2": 0.06, "r²SCAN+rVV10": -0.2, "optB88-vdW": 0.13, "RPBE": 0.2}}, {"step": "1/3 Ni(s) + Al* → 1/3 NiAl3(s)", "times": "3", "reaction_energy_eV": {"rev-vdW-DF2": -0.47, "r²SCAN+rVV10": -0.54, "optB88-vdW": -0.41, "RPBE": -0.43}}, {"step": "2/3 NiAl3(s) → 1/3 Ni2Al3(s) + Al*", "times": "3/2", "reaction_energy_eV": {"rev-vdW-DF2": -0.01, "r²SCAN+rVV10": 0.03, "optB88-vdW": -0.1, "RPBE": -0.04}}, {"step": "2 NiAl(s) + Al* → Ni2Al3(s)", "times": "1/6", "reaction_energy_eV": {"rev-vdW-DF2": -0.41, "r²SCAN+rVV10": -0.47, "optB88-vdW": -0.44, "RPBE": -0.33}}]}]}, "competing_reactions": {"fastest_steps_of_each_reactant_and_ligand": {"Ni(tmeda)Cl2*": [{"step": "Ni(tmeda)Cl2* → Ni(tmeda)Cl* + Cl*", "rev-vdW-DF2": [-0.62, 0.01, 12.2, 12.2, 12.3], "r²SCAN+rVV10": [-0.63, 0.04, 11.9, 12.0, 12.1], "optB88-vdW": [-0.6, 0.01, 12.2, 12.3, 12.3], "RPBE": [-0.83, 0.0, 12.4, 12.4, 12.4], "bonds_at_the_saddle": "Ni–Cl 2.79 Å", "log10_prefactor": 12.3}, {"step": "Ni(tmeda)Cl2* → NiCl2* + tmeda*", "note": "Its lowest proposed path only rose, with no saddle, so the barrier is a lower bound for that path.", "rev-vdW-DF2": [-0.17, 0.37, 9.1, 9.8, 10.2], "r²SCAN+rVV10": [-0.17, 0.41, 8.7, 9.4, 10.0], "optB88-vdW": [-0.13, 0.36, 9.2, 9.8, 10.3], "RPBE": [-0.37, 0.24, 10.5, 10.9, 11.2], "log10_prefactor": 13.0}, {"step": "Ni(tmeda)Cl2* + Al(CH3)2Cl* → Ni(tmeda)Cl* + Al(CH3)2Cl2*", "note": "Its top isn't a converged saddle, but is held where a learned potential's was. In DFT further bonds parted beyond its top.", "rev-vdW-DF2": [-0.29, 0.38, 8.4, 9.1, 9.6], "r²SCAN+rVV10": [-0.3, 0.4, 8.2, 8.9, 9.5], "optB88-vdW": [-0.33, 0.36, 8.6, 9.3, 9.8], "RPBE": [-0.58, 0.62, 5.9, 7.0, 7.8], "log10_prefactor": 12.5}, {"step": "Ni(tmeda)Cl2* → Ni(tmeda)Cl2(g)", "rev-vdW-DF2": [4.91, 4.91, -34.3, -25.3, -19.0], "r²SCAN+rVV10": [4.47, 4.47, -29.5, -21.4, -15.6], "optB88-vdW": [5.03, 5.03, -35.5, -26.3, -19.9], "RPBE": [3.09, 3.09, -14.9, -9.3, -5.4], "log10_prefactor": 17.9}], "Al(CH3)2Cl*": [{"step": "Al(CH3)2Cl* → Al(CH3)Cl* + CH3*", "values": "as above"}, {"step": "Al(CH3)2Cl* → Al(CH3)2* + Cl*", "rev-vdW-DF2": [-0.07, 0.26, 10.1, 10.5, 10.9], "r²SCAN+rVV10": [-0.16, 0.26, 10.1, 10.5, 10.9], "optB88-vdW": [-0.02, 0.28, 9.8, 10.3, 10.7], "RPBE": [-0.14, 0.25, 10.1, 10.6, 10.9], "bonds_at_the_saddle": "Al–Cl 3.00 Å", "log10_prefactor": 12.8}, {"step": "Ni(tmeda)Cl2* + Al(CH3)2Cl* → Ni(tmeda)Cl* + Al(CH3)2Cl2*", "values": "as above"}, {"step": "Al(CH3)2Cl* → Al(CH3)2Cl(g)", "rev-vdW-DF2": [1.71, 1.71, 0.4, 3.4, 5.5], "r²SCAN+rVV10": [1.84, 1.84, -1.0, 2.3, 4.5], "optB88-vdW": [1.76, 1.76, -0.1, 3.0, 5.1], "RPBE": [0.93, 0.93, 8.6, 10.2, 11.3], "log10_prefactor": 18.4}], "H2*": [{"step": "H2* → H2(g)", "rev-vdW-DF2": [0.05, 0.05, 11.5, 11.4, 11.3], "r²SCAN+rVV10": [0.05, 0.05, 11.5, 11.4, 11.3], "optB88-vdW": [0.06, 0.06, 11.3, 11.3, 11.2], "RPBE": [-0.01, 0.0, 12.1, 11.9, 11.8], "log10_prefactor": 11.8}, {"step": "H2* → 2 H*", "rev-vdW-DF2": [-0.8, 0.24, 8.2, 8.4, 8.6], "r²SCAN+rVV10": [-0.92, 0.27, 7.9, 8.2, 8.4], "optB88-vdW": [-0.87, 0.26, 8.0, 8.3, 8.5], "RPBE": [-0.73, 0.32, 7.3, 7.7, 8.0], "bonds_at_the_saddle": "H–H 0.92 Å", "log10_prefactor": 10.6}, {"step": "H2* + Cl* → HCl* + H*", "rev-vdW-DF2": [1.42, 1.42, -4.8, -2.3, -0.6], "r²SCAN+rVV10": [1.46, 1.46, -5.1, -2.6, -0.8], "optB88-vdW": [1.46, 1.46, -5.2, -2.7, -1.0], "RPBE": [1.41, 1.42, -5.1, -2.6, -0.9], "bonds_at_the_saddle": "H–H 1.30 Å, H–Cl 1.41 Å", "log10_prefactor": 10.2}], "tmeda*": [{"step": "tmeda* → CH3N(CH3)CH2CH2* + N(CH3)2*", "rev-vdW-DF2": [-1.93, 1.12, 3.8, 5.6, 6.9], "r²SCAN+rVV10": [-2.07, 1.07, 4.3, 6.0, 7.3], "optB88-vdW": [-2.02, 1.04, 4.6, 6.3, 7.5], "RPBE": [-2.12, 1.1, 4.0, 5.7, 7.0], "bonds_at_the_saddle": "C–N 2.28 Å", "log10_prefactor": 15.4}, {"step": "tmeda* → tmeda(g)", "values": "as above"}, {"step": "tmeda* → CH3N(CH2)CH2CH2N(CH3)CH3* + H*", "rev-vdW-DF2": [-0.51, 1.29, 1.3, 3.3, 4.8], "r²SCAN+rVV10": [-0.56, 1.37, 0.4, 2.6, 4.1], "optB88-vdW": [-0.59, 1.31, 0.9, 3.0, 4.5], "RPBE": [-0.44, 1.4, 0.1, 2.3, 3.9], "bonds_at_the_saddle": "C–H 1.52 Å", "log10_prefactor": 14.6}], "CH3*": [{"step": "CH3* → CH2* + H*", "rev-vdW-DF2": [-0.02, 1.44, -1.7, 0.7, 2.4], "r²SCAN+rVV10": [0.0, 1.56, -2.9, -0.3, 1.5], "optB88-vdW": [-0.07, 1.49, -2.2, 0.3, 2.1], "RPBE": [0.02, 1.5, -2.4, 0.2, 1.9], "bonds_at_the_saddle": "C–H 1.63 Å", "log10_prefactor": 13.4}, {"step": "CH3* → CH3(g)", "values": "as above"}]}, "the_precursor_alone": {"about": "One dose and purge of the precursor on the clean face at 400 °C, in rev-vdW-DF2's simulation.", "gases_given_off_less_taken_up_per_nm2": {"Ni(tmeda)Cl2(g)": -15, "tmeda(g)": 15, "AlCl3(g)": 5.8, "H2(g)": 0.097, "CH3NCH2(g)": 0.094, "C2H4(g)": 0.036, "CH3N(CH3)CHCH2(g)": 0.018}, "left_on_each_nm2": {"Ni*": 12, "NiCl2*": 3.5, "AlCl3*": 1.7, "Cl*": 0.065}, "one_of_its_routes": "Ni(tmeda)Cl2(g) → NiCl2* + tmeda(g)", "steps": [{"step": "Ni(tmeda)Cl2(g) → Ni(tmeda)Cl2*", "values": "as above"}, {"step": "Ni(tmeda)Cl2* → NiCl2* + tmeda*", "values": "as above"}, {"step": "tmeda* → tmeda(g)", "values": "as above"}]}, "by_thermodynamics": {"about": "Each reactant's most favourable overall reaction by itself or with the film, whatever its rate, among the calculated solids and this network's gases, by rev-vdW-DF2's free energy at 300 °C.", "Ni(tmeda)Cl2": {"reaction": "11/3 Ni2Al3(s) + Ni(tmeda)Cl2(g) → 2/3 AlCl3(s) + 25/3 NiAl(s) + 2 AlN(s) + 2 C(s) + 4 CH4(g)", "electronic energy, and free energy at 200, 300 and 400 °C with each gas at 1 bar, in eV": {"rev-vdW-DF2": [-10.01, -12.4, -12.81, -13.21], "r²SCAN+rVV10": [-10.1, -12.49, -12.9, -13.3], "optB88-vdW": [-10.26, -12.66, -13.06, -13.47], "RPBE": [-9.16, -11.55, -11.96, -12.36]}, "agreement": "The functionals agree on the sign at 300 °C, where they differ by up to 1.10 eV, or 9% of its mean size."}, "Al(CH3)2Cl": {"reaction": "Al(CH3)2Cl(g) → 1/6 Al4C3(s) + 1/3 AlCl3(s) + 3/2 CH4(g)", "electronic energy, and free energy at 200, 300 and 400 °C with each gas at 1 bar, in eV": {"rev-vdW-DF2": [-1.28, -1.12, -1.09, -1.06], "r²SCAN+rVV10": [-1.42, -1.27, -1.24, -1.2], "optB88-vdW": [-1.3, -1.15, -1.12, -1.08], "RPBE": [-0.7, -0.54, -0.51, -0.48]}, "agreement": "The functionals agree on the sign at 300 °C, where they differ by up to 0.73 eV, or 74% of its mean size."}, "H2": "none"}, "decomposition_in_the_gas": {"method": "Single points in Gaussian bases in our DFT code, on PBE0-D3(BJ) structures, for the single steps that a search with the learned potential OrbMol-v2 found likeliest. Saddles have transition-state theory's rates, and bonds that break without one a ceiling, from rejoining at every collision. The rates are for 10 Pa of the vapour in 100 Pa of N2, and are forward ones alone, so less is lost where the products rejoin. Surfaces, chains and routes of several steps aren't counted, and can be far faster. Against 5 measured rates of silanes' and aluminium alkyls' eliminations at high pressure, the rates were off by a mean factor of 18.1 in ωB97M-V, 19.8 in PBE0-D3(BJ) and 86.0 in r²SCAN-D4. As free-energy barriers, in ωB97M-V, 8 differences between them of over 0.2 eV (0.68 on average) were 29% off, and 100% had the right sign. So ωB97M-V missed our pass mark (tenfold, with differences under 50% off and 85% right in sign). No transition metal's rate was checked, nor the slowing at low pressure. These rates aren't in the simulation.", "Ni(tmeda)Cl2": {"fastest_at_400_°C": "Ni(tmeda)Cl2 → NiCl2 + tmeda", "doubts": ["Some of these results are doubtful; see the notes after them."], "log10 of a ceiling on the calculated channels' forward rate per second at 200, 300 and 400 °C": {"ωB97M-V": [-6.5, -2.2, 0.9], "PBE0-D3(BJ)": [-5.7, -1.5, 1.4], "r²SCAN-D4": [-5.7, -1.4, 1.5], "ωB97M(2)": [-7.6, -3.0, 0.1], "CCSD(T)": [-9.4, -4.5, -1.1]}, "notes_on_the_results": {"doubts": ["ωB97M-V's energy of Ni(tmeda)Cl2 → NiCl2 + tmeda is 26 kJ/mol below CCSD(T)'s 269 (both electronic), so the main value is unsure."]}}, "Al(CH3)2Cl": {"fastest_at_400_°C": "Al(CH3)2Cl → Al(CH3)Cl + CH3", "doubts": ["Some of these results are doubtful; see the notes after them."], "log10 of a ceiling on the calculated channels' forward rate per second at 200, 300 and 400 °C": {"ωB97M-V": [-21.8, -14.8, -9.9], "PBE0-D3(BJ)": [-19.4, -12.7, -8.2], "r²SCAN-D4": [-18.0, -11.5, -7.2], "ωB97M(2)": [-21.3, -14.4, -9.6], "CCSD(T)": [-20.6, -13.8, -9.1]}, "notes_on_the_results": {"doubts": ["The splitting of Al2(CH3)4Cl2 isn't counted as decomposition. In ωB97M-V, 0.942% of the formula units in 10 Pa are single Al(CH3)2Cl at 100 °C, and 100% at 400 °C. The total lacks their reactions with each other, and the oligomers' own channels."]}}, "H2": {"fastest_at_400_°C": "H2 → 2 H", "log10 of a ceiling on the calculated channels' forward rate per second at 200, 300 and 400 °C": {"ωB97M-V": [-39.8, -31.6, -25.8], "PBE0-D3(BJ)": [-38.0, -30.1, -24.5], "r²SCAN-D4": [-39.4, -31.3, -25.6], "ωB97M(2)": [-39.8, -31.6, -25.8], "CCSD(T)": [-40.2, -31.9, -26.1]}}}}, "simulated_growth": {"about": "Simulated every 25 °C. Growth is the metal's atoms a nm² in the last cycle, and counts from 0.15. It's unlimited, as in chemical vapour deposition, if it's over 30 or if a dose of the precursor by itself still deposits over a quarter as much after 200 to 1,900 s of it, on the shared steps, which lack any traps or routes that this cycle's add. That deposit may then still be changing, by tenfold or more. What one reactant deposits otherwise is named at about that share, and etching is a net loss of the metal. Such rates assume an endless supply of gas. Self-limited growth needn't be saturated, since the cycle may clear the residues that stop a reactant by itself. A window is where growth is self-limited, the metal's share of the deposit is within 9 at.% of the film's, the precursor doesn't go on depositing with its residues, and no foreign solid is named. One is named only if it's favoured at the end of every dose (in unlimited growth, of the precursor's), among the elements and the incomplete set of compounds, nearly all binary, that were calculated. The face also has to hold over one atom a nm² of each of its foreign elements, even if only in whole ligands, so a solid may be favoured within a window too. Of several, the one that gains most for each of its atoms is named, though another may be more stable. Where the cycles swing, and no solid passes that test in all of them, one that passes it in over half of them is named. All four functionals put every checked deposition from a halide, a carbonyl or RuO4 too far uphill, by about half of its enthalpy's mean size, so a lack of growth, or etching, may be false even where they agree.", "doubt": "As the precursor lands, a ligand already lets go of much of its hold on the metal, so its binding includes that, and its first barriers aren't those of the whole molecule. Whether a search finds such a form is partly chance, and can make similar precursors' binding differ by over 2 eV. The precursor's carbon has no sink in the model's main runs, so any that stays shuts the face, and limits the growth by assumption. A lack of deposition by the precursor alone, or a window's upper end, is therefore no sign that it's stable. In the other limit, if its carbon can also become graphite with no barrier, which may be too easy, the precursor alone still stops up to 650 °C in rev-vdW-DF2. Other residues, or fragments that don't reach bare C, can still shut the face, so that is no sign of stability either. Each functional takes free Ni(tmeda)Cl2 at its own lowest spin, with 0 unpaired electrons in rev-vdW-DF2, but 2 in r²SCAN+rVV10 and 2 in RPBE. On the face they all began from rev-vdW-DF2's spin, so one that favours another may bind it too weakly, by up to several tenths of an eV. At 275 °C in optB88-vdW the cycles don't settle, but swing, and their mean is given. Such swings need the model's uniform layer, and may not be real. In rev-vdW-DF2 at 325 to 400 °C a dose converts or removes nearly all of the main solid in the one layer within reach, so with a deeper reach it might go on.", "rev-vdW-DF2": {"outcomes": {"50 °C": "no growth of Ni2Al3", "75 to 225 °C": "no growth of Ni2Al3, with solid C favoured", "250 °C": "self-limited growth, off the film's composition, with solid C favoured", "275 to 300 °C": "self-limited growth, with solid C favoured", "325 to 550 °C": "self-limited growth, with solid C favoured; a dose converts or removes nearly all of the main solid within reach, so the amounts may depend on that assumed depth", "575 °C": "the equations couldn't be integrated", "600 to 650 °C": "self-limited growth, with solid C favoured; a dose converts or removes nearly all of the main solid within reach, so the amounts may depend on that assumed depth"}, "°C": [100, 150, 200, 250, 300, 350, 400], "Ni in a cycle": [0.018, 0, 0, 1.7, 0.52, 11, 16], "Al in a cycle": [0, 0, 0, 1.6, 0.58, 15, 25], "Ni from the precursor alone, with no sink for its carbon": [0, 0, -0.012, 0, 0, 0.0052, 0], "Ni from the precursor alone, if its residues can form solids, and its carbon graphite, with no barrier": [0, 0, -0.012, 0, 0, 0.0056, 0], "still_changing_in_the_last_cycle": "175 to 200 °C", "earlier_cycles_that_did_grow_where_the_last_doesn't,_if_ten_or_more": {"50 °C": 10, "125 °C": 12, "200 °C": 13, "225 °C": 18}, "C left in broken ligands by its first dose": [0.019, 0.092, 0.018, 0.035, 0.031, 0.019, 0.02], "at_225_°C_where_the_cycles_give_no_growth": {"left_on_each_nm2": {"CH2*": 7.8, "Al(CH3)Cl2*": 2.9, "CH*": 1.1, "AlCl3*": 0.15}, "most_limiting_step": "CH* + H* → CH2*, in the dose and purge of H2. Its barrier on the bare face is 1.80 eV. Made ten times faster both ways, it raises the growth a few cycles later from 0.04 to 0.55, the most of 29 tried that pile up no residue. Over the last 20 of 200 more cycles the mean growth is 0.52 with that haste, and 0.04 without."}}, "r²SCAN+rVV10": {"outcomes": {"50 to 75 °C": "no growth of Ni2Al3", "100 to 250 °C": "no growth of Ni2Al3, with solid C favoured", "275 to 300 °C": "no growth of Ni2Al3, with solid C favoured; the co-reactant by itself, from the clean face, goes on depositing its own metal", "325 °C": "the cycles deposit an excess of the co-reactant's metal, with solid C favoured; the co-reactant by itself, from the clean face, goes on depositing its own metal", "350 to 375 °C": "growth, off the film's composition, with solid C favoured; the co-reactant by itself, from the clean face, goes on depositing its own metal", "400 to 450 °C": "the cycles deposit an excess of the co-reactant's metal, off the film's composition, with solid C favoured; the co-reactant by itself, from the clean face, goes on depositing its own metal", "475 °C": "the cycles deposit an excess of the co-reactant's metal, off the film's composition, with solid Al4C3 favoured; the co-reactant by itself, from the clean face, goes on depositing its own metal", "500 to 550 °C": "the cycles deposit an excess of the co-reactant's metal, off the film's composition, with solid Al4C3 favoured; a dose converts or removes nearly all of the main solid within reach, so the amounts may depend on that assumed depth; the co-reactant by itself, from the clean face, goes on depositing its own metal", "575 to 650 °C": "unlimited growth, off the film's composition, with solid C favoured; a dose converts or removes nearly all of the main solid within reach, so the amounts may depend on that assumed depth; the co-reactant by itself, from the clean face, goes on depositing its own metal"}, "°C": [100, 150, 200, 250, 300, 350, 400], "Ni in a cycle": [0.027, 0.026, 0.076, 0.0062, 0.053, 0.36, 1.6], "Al in a cycle": [0, 0, 0.077, 0.012, 0.79, 9.2, 68], "Ni from the precursor alone, with no sink for its carbon": [0, 0.019, 0.018, -0.016, -0.013, 0.025, 0], "Ni from the precursor alone, if its residues can form solids, and its carbon graphite, with no barrier": [0, 0.019, 0.018, -0.016, -0.013, 0.025, 0], "atoms from Al(CH3)2Cl alone, in one dose after a long exposure of the clean face": [0, 0, 0, 0.037, 0.85, 10, 62], "still_changing_in_the_last_cycle": "75, 125 to 150 and 225 to 275 °C", "earlier_cycles_that_did_grow_where_the_last_doesn't,_if_ten_or_more": {"125 °C": 17, "150 °C": 28, "175 °C": 33, "225 °C": 28, "250 °C": 15}, "C left in broken ligands by its first dose": [0, 0.0073, 0.1, 0.39, 0.5, 0.5, 0.48], "at_300_°C_where_the_cycles_give_no_growth": {"left_on_each_nm2": {"Al*": 6.2, "CH*": 6.1, "Al(CH3)*": 5.0, "CH2*": 0.13}, "most_limiting_step": "CH2* + H* → CH3*, in the dose and purge of H2. Its barrier on the bare face is 1.55 eV. Made ten times faster both ways, it raises the growth a few cycles later from 0.053 to 0.43, the most of 27 tried that pile up no residue. Over the last 20 of 200 more cycles the mean growth is 0.43 with that haste, and 0.053 without."}}, "optB88-vdW": {"outcomes": {"50 °C": "no growth of Ni2Al3", "75 to 225 °C": "no growth of Ni2Al3, with solid C favoured", "250 °C": "self-limited growth, off the film's composition, with solid C favoured", "275 to 350 °C": "self-limited growth, with solid C favoured", "375 to 650 °C": "self-limited growth, with solid C favoured; a dose converts or removes nearly all of the main solid within reach, so the amounts may depend on that assumed depth"}, "°C": [100, 150, 200, 250, 300, 350, 400], "Ni in a cycle": [0.018, 0.007, 0.048, 2.4, 0.2, 2.0, 17], "Al in a cycle": [0, 0, 0.053, 1.7, 0.29, 2.9, 26], "Ni from the precursor alone, with no sink for its carbon": [0, 0, -0.0083, 0, 0, 0.0053, 0], "Ni from the precursor alone, if its residues can form solids, and its carbon graphite, with no barrier": [0, 0, -0.0083, 0, 0, 0.0054, 0], "still_changing_in_the_last_cycle": "125 and 175 to 200 °C", "earlier_cycles_that_did_grow_where_the_last_doesn't,_if_ten_or_more": {"200 °C": 16, "225 °C": 19}, "where_the_layer_swings_from_cycle_to_cycle_so_that_the_last_ones'_mean_is_given": "275 °C", "C left in broken ligands by its first dose": [0, 0.082, 0.051, 0.0098, 0.0093, 0.015, 0.16], "at_225_°C_where_the_cycles_give_no_growth": {"left_on_each_nm2": {"CH2*": 7.9, "Al(CH3)Cl2*": 3.0, "CH*": 1.0, "AlCl3*": 0.065}, "most_limiting_step": "CH* + H* → CH2*, in the dose and purge of H2. Its barrier on the bare face is 1.87 eV. Made ten times faster both ways, it raises the growth a few cycles later from 0.0096 to 0.49, the most of 29 tried that pile up no residue. Over the last 20 of 200 more cycles the mean growth is 0.59 with that haste, and 0.0096 without."}}, "RPBE": {"outcomes": {"50 to 100 °C": "no growth of Ni2Al3", "125 to 400 °C": "no growth of Ni2Al3, with solid C favoured", "425 to 450 °C": "self-limited growth, with solid C favoured", "475 to 650 °C": "self-limited growth, with solid C favoured; a dose converts or removes nearly all of the main solid within reach, so the amounts may depend on that assumed depth"}, "°C": [100, 150, 200, 250, 300, 350, 400], "Ni in a cycle": [0, 0.037, 0, 0, 0, 0, 0.077], "Al in a cycle": [0, 0.013, 0, 0, 0, 0, 0.15], "Ni from the precursor alone, with no sink for its carbon": [0, -0.013, 0, 0.008, 0, 0, 0], "Ni from the precursor alone, if its residues can form solids, and its carbon graphite, with no barrier": [0, -0.013, 0, 0.008, 0, 0, 0], "still_changing_in_the_last_cycle": "150 to 175 °C", "earlier_cycles_that_did_grow_where_the_last_doesn't,_if_ten_or_more": {"175 °C": 25, "200 °C": 27}, "C left in broken ligands by its first dose": [0, 0, 0, 0, 0, 0, 0], "at_400_°C_where_the_cycles_give_no_growth": {"left_on_each_nm2": {"Al*": 5.4, "CH*": 4.0, "C*": 0.52}, "most_limiting_step": "CH3* → CH2* + H*, in the dose and purge of Al(CH3)2Cl. Its barrier on the bare face is 1.50 eV. Made ten times faster both ways, it raises the growth a few cycles later from 0.077 to 0.21, the most of 49 tried that pile up no residue. Over the last 20 of 200 more cycles the mean growth is 0.21 with that haste, and 0.077 without."}}, "rev-vdW-DF2, if every adsorbate crowds every other": {"50 to 125 °C": "no growth of Ni2Al3", "150 to 175 °C": "self-limited growth, off the film's composition, with solid C favoured", "200 °C": "no growth of Ni2Al3", "225 to 300 °C": "no growth of Ni2Al3, with solid C favoured", "325 to 375 °C": "no growth of Ni2Al3", "400 °C": "self-limited growth, off the film's composition, with solid C favoured; a dose converts or removes nearly all of the main solid within reach, so the amounts may depend on that assumed depth", "425 °C": "self-limited growth, off the film's composition, with solid C favoured", "450 to 525 °C": "self-limited growth, with solid C favoured; a dose converts or removes nearly all of the main solid within reach, so the amounts may depend on that assumed depth", "550 to 575 °C": "self-limited growth; a dose converts or removes nearly all of the main solid within reach, so the amounts may depend on that assumed depth", "600 to 650 °C": "self-limited growth, with solid C favoured; a dose converts or removes nearly all of the main solid within reach, so the amounts may depend on that assumed depth"}, "rev-vdW-DF2, if a metal atom can join or leave the film with one halogen, as at a kink": {"50 °C": "no growth of Ni2Al3", "75 to 225 °C": "no growth of Ni2Al3, with solid C favoured", "250 °C": "self-limited growth, off the film's composition, with solid C favoured", "275 to 300 °C": "self-limited growth, with solid C favoured", "325 to 550 °C": "self-limited growth, with solid C favoured; a dose converts or removes nearly all of the main solid within reach, so the amounts may depend on that assumed depth", "575 °C": "the equations couldn't be integrated", "600 to 650 °C": "self-limited growth, with solid C favoured; a dose converts or removes nearly all of the main solid within reach, so the amounts may depend on that assumed depth"}}, "one_simulated_cycle": {"about": "Cycle 14 of rev-vdW-DF2's simulation at 325 °C, on each nm². Only the largest amounts are given.", "doses": [{"dose": "Ni(tmeda)Cl2", "gases_given_off_less_taken_up": {"H2(g)": 1.9, "Ni(tmeda)Cl2(g)": -1.5, "CH3N(CH3)CH2CH2NCH2(g)": 0.97, "tmeda(g)": 0.42, "Al(CH3)Cl2(g)": 0.16, "CH3N(CH3)CH2CHNCH3(g)": 0.075, "Al(CH3)2Cl(g)": 0.045}, "left_after_its_purge": {"CH*": 6.9, "AlCl3*": 1.8, "C*": 1.2, "Ni*": 0.51, "Al(CH3)Cl2*": 0.18, "CH2*": 0.056}, "change_in_solids": {"NiAl(s)": 4.8, "Ni2Al3(s)": -1.1, "Ni3Al4(s)": -0.64, "Ni5Al3(s)": 0.043}}, {"dose": "Al(CH3)2Cl", "gases_given_off_less_taken_up": {"Al(CH3)2Cl(g)": -26000, "Al(CH3)Cl2(g)": 13000, "Al(CH3)3(g)": 13000, "[Al(CH3)2Cl]2(g)": -95, "CH3(g)": 9.9, "H2(g)": 0.84, "AlH(CH3)2(g)": 0.5}, "left_after_its_purge": {"CH*": 5.8, "C*": 2.6, "AlCl3*": 1.1, "Al(CH3)Cl2*": 0.51, "Al*": 0.12}, "change_in_solids": {"NiAl(s)": -5.1, "Ni2Al3(s)": 1.7, "Ni3Al4(s)": 0.84, "Ni5Al3(s)": -0.043}}, {"dose": "H2", "gases_given_off_less_taken_up": {"H2(g)": -2.4, "Al(CH3)2Cl(g)": 0.49, "Al(CH3)Cl2(g)": 0.37, "C2H2(g)": 0.028, "C2H4(g)": 0.017, "Al(CH3)3(g)": 0.0064, "AlCl(g)": 0.0053}, "left_after_its_purge": {"CH*": 6.6, "AlCl3*": 0.76, "Al(CH3)Cl2*": 0.44, "C*": 0.41, "Al*": 0.11}, "change_in_solids": {"NiAl(s)": 0.92, "Ni2Al3(s)": -0.36, "Ni3Al4(s)": -0.064}}]}, "simulated_window_up_to_400_°C": {"rev-vdW-DF2": "none", "r²SCAN+rVV10": "none", "optB88-vdW": "none", "RPBE": "none", "agreement": "No functional has one.", "rev-vdW-DF2, if every adsorbate crowds every other": "none", "rev-vdW-DF2, if a metal atom can join or leave the film with one halogen, as at a kink": "none", "self-limited growth, without the window's other conditions": {"rev-vdW-DF2": "250 to 400 °C", "r²SCAN+rVV10": "none", "optB88-vdW": "250 to 400 °C", "RPBE": "none"}}}